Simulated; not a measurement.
{"formula": "CsNa2Sb", "space_group": "Pmmn", "property": "Mössbauer parameters", "of": {"nucleus": "121Sb"}, "method": {"name": "r²SCAN+rVV10", "program": "our DFT code", "known_error": "In our tests its isomer shifts missed 16 measured ones by 0.5 mm/s on average, and its quadrupole couplings missed 83 measured ones of various elements, three of them Sb's, by 10% in the median."}, "notes": ["The parameters are for atoms at rest. Velocities are for the γ ray of 37.13 keV. The coupling is eQVzz, for the ground level's tabulated quadrupole moment Q of −543 mb (Stone, IAEA, INDC(NDS)-0833, 2021).", "The isomer shift is against InSb, from the density at the nucleus by a straight line that is fitted to the measured shifts of 16 sites. In our tests that line put InSb itself at +0.47 mm/s, and not at zero. How well it ranks similar crystals hasn't been tested.", "Spin–orbit coupling is left out, which can move the gradients at and beside Sb. In our tests it moved some heavy elements' by next to nothing, and Bi's in Bi₂Se₃ by over half.", "The remaining notes are on the crystal's structure and ground state.", "Without spin–orbit coupling, a narrow gap in r²SCAN+rVV10 of a compound of Sb, Te, Hg or Tl can be too wide as well as too narrow."], "values": {"sites": {"Sb": {"isomer_shift_mm_per_s": 1.0, "quadrupole_coupling_mm_per_s": -2.48, "Vzz_1e21_V_per_m2": 5.65, "asymmetry": 0.08, "Vzz_axis": "along c"}}}, "structure": {"origin_choice": 2, "cell": {"a": 5.37, "b": 7.629, "c": 7.425}, "sites": [["Cs", "2a", 0.25, 0.25, 0.0953], ["Na", "4e", 0.25, 0.0395, 0.6104], ["Sb", "2b", 0.25, 0.75, 0.3079]], "relaxed_in": "r²SCAN+rVV10", "starting_structure": "a calculated one, made by putting other elements into a structure from the Materials Project or the Crystallography Open Database and relaxing it with the learned potential PET-OMat"}, "ground_state": {"method": "r²SCAN+rVV10", "program": "our DFT code", "energy_above_hull_meV_per_atom": 5, "magnetic_order": "none"}, "notes_on_the_results": {"notes": ["By Löwdin's projections, Sb's valence shell holds 1.70 s and 4.48 p electrons, of which the p orbital along the axis of Vzz holds 1.47 electrons, and the two across it 1.51 each on average. These counts move charge from anions to cations, so they compare only between sites with like neighbours, and to about 0.03 electron. In our tests an imbalance of under 0.2 electron followed the gradient poorly. In a few test crystals an s electron was worth about −19 mm/s of shift, and a p electron +1.", "The remaining notes are on the crystal's structure and ground state.", "An estimate puts this formula's other structure higher. It rests on a stored DFT result in VASP's r²SCAN+rVV10, shifted by a fit to the scale of our DFT code's r²SCAN+rVV10. Only the shift depends on a structure that a learned potential relaxed."]}, "run_times": {"this_property": ["Our DFT code, r²SCAN+rVV10 single point with electric field gradients (8 atoms, 128 k-points): 27 s on 4 vCPUs (Intel Xeon).", "Our DFT code, r²SCAN+rVV10 single point (8 atoms, 128 k-points): 49 s on 4 vCPUs (Intel Xeon).", "Together these used 5.1 vCPU-minutes."]}}